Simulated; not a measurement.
{"formula": "Na3Ba3Bi2As", "space_group": "P-62m", "property": "effective masses", "method": {"name": "r²SCAN+rVV10 without spin–orbit coupling or phonons, as the bare bands' conductivity masses, averaged over each edge's carriers at 300 K", "program": "The DFT code and BoltzTraP2 26.3.1", "known_error": "Without spin–orbit coupling, masses in compounds of Tl, Pb, Bi, Po or At can be far off, and in our tests on two lead chalcogenides were about four times the measured ones or more."}, "notes": ["A carrier's mass is the harmonic mean over directions.", "The distance to the next band is the least at one k-point, among the states within 0.1 eV of the edge.", "Spin–orbit coupling on its heavy atoms can change the masses markedly.", "The remaining notes are on the crystal's structure and ground state.", "The ground state's two gaps alone don't show whether spin–orbit coupling has inverted the bands.", "Without spin–orbit coupling, the gap in r²SCAN+rVV10 of a compound of Pb, Bi or Po can be far wider than the real one, as it is in PbTe and Bi₂Te₃.", "With spin–orbit coupling a gap in r²SCAN+rVV10 is usually too narrow, unless the bands are inverted, so it needn't be nearer the real one than the gap without."], "caution": "Some of these results are doubtful; see the notes after them.", "values": {"electron_mass_mₑ": 0.19, "electron_masses_by_direction_mₑ": {"in the ab plane": 0.17, "along c": 0.22}, "electron_density_of_states_mass_mₑ": 0.17, "effective_density_of_conduction_states_at_300_K_per_cm3": 1.8e+18, "conduction_bottom_at": "Γ", "distance_to_the_next_conduction_band_eV": 0.26, "hole_mass_mₑ": 0.31, "hole_masses_by_direction_mₑ": {"in the ab plane": 0.98, "along c": 0.13}, "hole_density_of_states_mass_mₑ": 0.46, "effective_density_of_valence_states_at_300_K_per_cm3": 7.9e+18, "valence_top_at": "Γ", "distance_to_the_next_valence_band_eV": 0.35}, "structure": {"cell": {"a": 8.454, "c": 5.019}, "sites": [["Na", "3f", 0.2327, 0, 0], ["Ba", "3g", 0.6017, 0, 0.5], ["Bi", "2c", "1/3", "2/3", 0], ["As", "1b", 0, 0, 0.5]], "relaxed_in": "r²SCAN+rVV10", "starting_structure": "a calculated one from the Open Quantum Materials Database"}, "ground_state": {"method": "r²SCAN+rVV10", "program": "dft", "energy_above_hull_meV_per_atom": 21, "magnetic_order": "none"}, "notes_on_the_results": {"notes": ["Spin–orbit coupling may invert these bands, which would make these masses false."]}, "run_times": {"this_property": ["r²SCAN+rVV10 single point with band energies (9 atoms, 96 k-points, bands at 25 k-points): 28 s on 4 vCPUs (Intel Xeon).", "r²SCAN+rVV10 single point with band energies, 5 runs (9 atoms, 96 k-points): from 15 s (bands at 75 k-points) to 24 s (bands at 320 k-points) on 16 vCPUs (Intel Xeon), summing to 98 s.", "BoltzTraP2, band interpolation and Boltzmann transport (9 atoms, 4 bands, 226 irreducible k-points): 7 s on 4 vCPUs (AMD EPYC).", "Together these used 28 vCPU-minutes."]}}